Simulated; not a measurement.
{"formula": "YInWO6", "space_group": "P4_2nm", "property": "elastic stiffness", "method": {"name": "r²SCAN, from the stresses under strains of about 1% with the atoms relaxed, at 0 K", "program": "dft", "known_error": "In our tests of r²SCAN on semiconductors and insulators without moments, the bulk modulus was typically 6% from the measured one (167 crystals), and the shear modulus 4%, mostly too high (57)."}, "notes": ["The constants are the independent ones, in Voigt's notation, with x along a and y in the plane of a and b.", "The first three moduli are a polycrystal's, as Hill's means of Reuss's and Voigt's bounds, and they give the sound speeds and the Debye temperature. The hydrostatic bulk modulus is a single crystal's, in the limit of zero pressure. The minimum conductivity is Cahill's estimate of what vibrations alone would carry in the same solid fully disordered, at high temperature, and isn't the crystal's.", "An elastically stable crystal can still have unstable vibrations.", "The values leave out spin–orbit coupling.", "The remaining notes are on the crystal's structure and ground state.", "The gap in r²SCAN is typically 20 to 30% too narrow, by our tests."], "values": {"bulk_modulus_GPa": 183, "shear_modulus_GPa": 73.9, "young_modulus_GPa": 195, "poisson_ratio": 0.32, "elastically_stable": true, "elastic_constants_GPa": {"C11": 227, "C12": 163, "C13": 127, "C33": 381, "C44": 62.4, "C66": 159}, "density_g_per_cm3": 6.9, "hydrostatic_bulk_modulus_GPa": 181, "bulk_modulus_bounds_GPa": [181, 186], "shear_modulus_bounds_GPa": [63.1, 84.7], "universal_anisotropy_index": 1.7, "bulk_over_shear_modulus": 2.48, "young_moduli_along_x_y_z_GPa": [106, 106, 298], "linear_compressibilities_along_x_y_z_per_TPa": [2.19, 2.19, 1.16], "longitudinal_sound_speed_km_per_s": 6.39, "transverse_sound_speed_km_per_s": 3.27, "mean_sound_speed_km_per_s": 3.67, "debye_temperature_K": 465, "minimum_lattice_thermal_conductivity_W_per_m_K": 1.3}, "structure": {"cell": {"a": 4.895, "c": 9.72}, "sites": [["Y", "2a", 0, 0, 0], ["In", "2a", 0, 0, 0.3306], ["W", "2a", 0, 0, 0.6669], ["O", "4c", 0.1806, 0.1806, 0.514], ["O", "4c", 0.1905, 0.1905, 0.8077], ["O", "4c", 0.2213, 0.2213, 0.1706]], "relaxed_in": "r²SCAN", "starting_structure": "a calculated one from the Alexandria database"}, "ground_state": {"method": "r²SCAN", "program": "dft", "energy_above_hull_meV_per_atom": 68, "magnetic_order": "none"}, "run_times": {"this_property": ["r²SCAN relaxation in a fixed cell for the elastic constants, 4 runs (18 atoms, 72 k-points): from 14 s (6 steps) to 24 s (7 steps) on 16 vCPUs (AMD EPYC), summing to 80 s.", "r²SCAN relaxation in a fixed cell for the elastic constants (18 atoms, 72 k-points, 3 steps): 26 s on 4 vCPUs (AMD EPYC).", "Together these used 23 vCPU-minutes."]}}